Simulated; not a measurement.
{"formula": "Ba2GeS4", "space_group": "Pnma", "property": "phonon spectrum", "method": {"name": "harmonic phonons by finite displacements in r²SCAN+rVV10", "program": "The DFT code for the forces and phonopy 4.13 for the interpolation, with our own scripts for the force constants and sums", "known_error": "In our tests of r²SCAN on insulators without moments, the highest optical frequency at Γ, without any longitudinal shift, was typically 1.3% from the measured one (91 crystals) and the entropy at 298 K 1.2% (62), with nine in ten within about 6 and 4%, but one soft polar mode was 30% too low."}, "notes": ["The force constants are from frozen waves at 8 distinct wavevectors, on a superlattice that is at least 13 Å across.", "The LO–TO splitting is from Born charges and ε∞ found by perturbation theory with r²SCAN.", "The optical frequencies at Γ are without the shift of the longitudinal modes.", "The sums over the modes are given whether or not the crystal survives to each temperature, and leave out anharmonicity and thermal expansion.", "An instability between the calculated wavevectors could be missed, as could a weak one to a uniform strain.", "The Debye temperature is that of a Debye spectrum with the same mean frequency, and can lie far from the usual one, which rests on the sound waves.", "The dispersion's lines are in the reciprocal axes of the conventional cell, and run from Γ up to the wave that doubles the primitive cell. A point with * is interpolated, which is least sure for the lowest branches, and can make a real mode imaginary. At ζ = 0 the longitudinal modes have their shift for that direction.", "Wavevectors q are in the reciprocal axes of the conventional cell.", "The remaining notes are on the crystal's structure and ground state.", "A real form can lie above another if it is made at high pressure or temperature. DFT can also misrank two forms, as r²SCAN puts rutile above anatase, and hcp Co above bcc.", "The gap in r²SCAN+rVV10 is typically 20 to 30% too narrow, by our tests."], "structure": {"cell": {"a": 8.963, "b": 6.831, "c": 12.279}, "sites": [["Ba", "4c", 0.0186, 0.25, 0.1704], ["Ba", "4c", 0.3738, 0.25, 0.9179], ["Ge", "4c", 0.2725, 0.25, 0.5754], ["S", "4c", 0.0161, 0.25, 0.9048], ["S", "4c", 0.1877, 0.25, 0.4062], ["S", "8d", 0.1743, 0.5131, 0.6471]], "relaxed_in": "r²SCAN+rVV10", "starting_structure": "a measured one from the Crystallography Open Database"}, "values": {"has_imaginary_modes": false, "highest_frequency_cm-1": 445, "optical_frequencies_at_gamma_cm-1": [26, 34, 35, 40, 41, 46, 47, 49, 57, 57, 61, 62, 63, 64, 66, 71, 71, 73, 73, 76, 81, 82, 88, 90, 92, 98, 99, 102, 104, 107, 109, 110, 110, 116, 117, 117, 119, 123, 124, 127, 128, 134, 138, 139, 148, 165, 165, 174, 178, 179, 183, 190, 191, 191, 193, 195, 196, 198, 202, 205, 208, 220, 223, 229, 233, 377, 387, 387, 389, 392, 394, 403, 407, 408, 408, 408, 409, 423, 423, 427, 430], "highest_longitudinal_frequency_at_gamma_cm-1": 441, "frequencies_at_zone_boundary_cm-1": {"q = (0, 0, 1/2)": [19, 19, 20, 20, 34, 34, 43, 43, 48, 48, 55, 55, 60, 60, 62, 62, 65, 65, 71, 71, 76, 76, 80, 80, 82, 82, 86, 86, 100, 100, 101, 101, 108, 108, 110, 110, 120, 120, 122, 122, 124, 124, 132, 132, 137, 137, 144, 144, 165, 165, 176, 176, 180, 180, 191, 191, 194, 194, 195, 195, 203, 203, 212, 212, 220, 220, 232, 232, 382, 382, 391, 391, 393, 393, 408, 408, 409, 409, 411, 411, 425, 425, 430, 430], "q = (0, 1/2, 1/2)": [21, 21, 26, 26, 49, 49, 57, 57, 58, 58, 59, 59, 61, 61, 63, 63, 70, 70, 76, 76, 78, 78, 86, 86, 94, 94, 95, 95, 98, 98, 105, 105, 107, 107, 112, 112, 123, 123, 125, 125, 131, 131, 142, 142, 146, 146, 148, 148, 175, 175, 175, 175, 183, 183, 184, 184, 188, 188, 197, 197, 209, 209, 209, 209, 216, 216, 220, 220, 382, 382, 383, 383, 393, 393, 395, 395, 411, 411, 414, 414, 431, 431, 445, 445], "q = (0, 1/2, 0)": [27, 27, 32, 32, 48, 48, 53, 53, 58, 58, 59, 59, 61, 61, 67, 67, 69, 69, 76, 76, 78, 78, 83, 83, 91, 91, 100, 100, 102, 102, 107, 107, 111, 111, 112, 112, 116, 116, 122, 122, 133, 133, 139, 139, 144, 144, 148, 148, 173, 173, 178, 178, 183, 183, 186, 186, 190, 190, 195, 195, 209, 209, 209, 209, 216, 216, 220, 220, 381, 381, 384, 384, 394, 394, 394, 394, 411, 411, 414, 414, 430, 430, 445, 445], "q = (1/2, 1/2, 1/2)": [27, 27, 27, 27, 54, 54, 54, 54, 58, 58, 58, 58, 68, 68, 68, 68, 79, 79, 79, 79, 88, 88, 88, 88, 92, 92, 92, 92, 98, 98, 98, 98, 109, 109, 109, 109, 120, 120, 120, 120, 134, 134, 134, 134, 146, 146, 146, 146, 181, 181, 181, 181, 184, 184, 184, 184, 192, 192, 192, 192, 201, 201, 201, 201, 222, 222, 222, 222, 384, 384, 384, 384, 395, 395, 395, 395, 411, 411, 411, 411, 437, 437, 437, 437], "q = (1/2, 0, 0)": [31, 31, 33, 33, 45, 45, 47, 47, 54, 54, 56, 56, 61, 61, 66, 66, 73, 73, 75, 75, 75, 75, 78, 78, 83, 83, 86, 86, 97, 97, 103, 103, 106, 106, 112, 112, 113, 113, 116, 116, 123, 123, 123, 123, 139, 139, 146, 146, 168, 168, 174, 174, 187, 187, 190, 190, 191, 191, 194, 194, 199, 199, 205, 205, 229, 229, 237, 237, 381, 381, 389, 389, 400, 400, 407, 407, 408, 408, 409, 409, 427, 427, 434, 434], "q = (1/2, 0, 1/2)": [32, 32, 36, 36, 43, 43, 47, 47, 54, 54, 56, 56, 62, 62, 64, 64, 73, 73, 78, 78, 78, 78, 82, 82, 84, 84, 88, 88, 93, 93, 97, 97, 111, 111, 113, 113, 114, 114, 114, 114, 122, 122, 124, 124, 139, 139, 142, 142, 168, 168, 174, 174, 187, 187, 191, 191, 193, 193, 194, 194, 200, 200, 203, 203, 231, 231, 233, 233, 383, 383, 389, 389, 403, 403, 404, 404, 408, 408, 409, 409, 429, 429, 430, 430], "q = (1/2, 1/2, 0)": [34, 34, 34, 34, 53, 53, 53, 53, 58, 58, 58, 58, 66, 66, 66, 66, 78, 78, 78, 78, 90, 90, 90, 90, 93, 93, 93, 93, 100, 100, 100, 100, 111, 111, 111, 111, 116, 116, 116, 116, 133, 133, 133, 133, 146, 146, 146, 146, 180, 180, 180, 180, 185, 185, 185, 185, 193, 193, 193, 193, 201, 201, 201, 201, 222, 222, 222, 222, 384, 384, 384, 384, 395, 395, 395, 395, 411, 411, 411, 411, 438, 438, 438, 438]}, "dispersion_cm-1": {"(ζ, 0, 0)": {"ζ = 0": [0, 0, 0, 26, 34, 35, 41, 42, 46, 47, 49, 57, 57, 61, 62, 63, 64, 66, 71, 71, 73, 74, 76, 81, 82, 90, 91, 91, 98, 99, 102, 104, 107, 109, 110, 110, 116, 117, 117, 119, 123, 127, 128, 131, 134, 139, 148, 156, 165, 165, 174, 178, 179, 183, 190, 191, 191, 193, 195, 196, 198, 202, 205, 211, 223, 229, 233, 245, 377, 387, 387, 391, 392, 394, 403, 408, 408, 409, 409, 423, 423, 426, 427, 441], "ζ = 1/4*": [16, 20, 33, 35, 39, 42, 46, 46, 49, 50, 50, 55, 59, 62, 62, 63, 66, 68, 69, 71, 75, 76, 79, 81, 83, 87, 90, 92, 94, 98, 99, 104, 107, 109, 110, 113, 114, 116, 118, 118, 120, 125, 126, 129, 136, 138, 148, 152, 166, 167, 173, 177, 182, 184, 190, 190, 191, 193, 194, 195, 199, 201, 202, 210, 225, 229, 234, 243, 378, 385, 388, 390, 394, 398, 403, 408, 408, 409, 409, 416, 424, 428, 429, 439], "ζ = 1/2": [31, 31, 33, 33, 45, 45, 47, 47, 54, 54, 56, 56, 61, 61, 66, 66, 73, 73, 75, 75, 75, 75, 78, 78, 83, 83, 86, 86, 97, 97, 103, 103, 106, 106, 112, 112, 113, 113, 116, 116, 123, 123, 123, 123, 139, 139, 146, 146, 168, 168, 174, 174, 187, 187, 190, 190, 191, 191, 194, 194, 199, 199, 205, 205, 229, 229, 237, 237, 381, 381, 389, 389, 400, 400, 407, 407, 408, 408, 409, 409, 427, 427, 434, 434]}, "(0, ζ, 0)": {"ζ = 0": [0, 0, 0, 26, 34, 35, 40, 41, 46, 47, 49, 57, 57, 61, 62, 64, 66, 71, 71, 73, 73, 76, 77, 82, 88, 91, 91, 98, 99, 102, 102, 104, 107, 109, 110, 110, 116, 117, 119, 123, 124, 127, 128, 131, 134, 138, 139, 148, 165, 167, 174, 178, 179, 183, 190, 191, 193, 195, 196, 198, 202, 205, 207, 208, 220, 223, 229, 233, 377, 387, 387, 389, 392, 394, 403, 407, 408, 408, 409, 423, 423, 427, 430, 439], "ζ = 1/4*": [17, 27, 31, 32, 33, 37, 47, 49, 53, 53, 55, 56, 58, 66, 68, 69, 69, 70, 72, 74, 75, 78, 80, 86, 87, 90, 95, 95, 99, 103, 103, 108, 110, 112, 114, 115, 116, 121, 121, 123, 125, 128, 133, 136, 136, 138, 138, 146, 170, 171, 172, 179, 180, 182, 189, 192, 193, 193, 197, 200, 204, 205, 206, 209, 215, 219, 224, 229, 378, 385, 386, 387, 392, 393, 398, 399, 408, 411, 415, 417, 427, 427, 438, 443], "ζ = 1/2": [27, 27, 32, 32, 48, 48, 53, 53, 58, 58, 59, 59, 61, 61, 67, 67, 69, 69, 76, 76, 78, 78, 83, 83, 91, 91, 100, 100, 102, 102, 107, 107, 111, 111, 112, 112, 116, 116, 122, 122, 133, 133, 139, 139, 144, 144, 148, 148, 173, 173, 178, 178, 183, 183, 186, 186, 190, 190, 195, 195, 209, 209, 209, 209, 216, 216, 220, 220, 381, 381, 384, 384, 394, 394, 394, 394, 411, 411, 414, 414, 430, 430, 445, 445]}, "(0, 0, ζ)": {"ζ = 0": [0, 0, 0, 27, 34, 35, 40, 41, 46, 47, 49, 57, 57, 62, 63, 64, 64, 66, 71, 71, 73, 73, 76, 81, 82, 88, 91, 91, 98, 99, 104, 104, 107, 109, 110, 116, 117, 117, 119, 120, 124, 127, 128, 132, 138, 139, 145, 148, 165, 165, 174, 178, 179, 183, 190, 191, 191, 193, 195, 198, 202, 205, 208, 216, 220, 223, 229, 233, 377, 387, 389, 392, 393, 394, 407, 408, 408, 409, 409, 416, 423, 427, 430, 430], "ζ = 1/4*": [8, 11, 21, 25, 28, 38, 38, 43, 47, 48, 50, 58, 58, 61, 62, 62, 65, 68, 68, 73, 74, 74, 77, 82, 82, 83, 89, 94, 94, 99, 102, 106, 106, 106, 109, 113, 119, 120, 121, 121, 125, 127, 127, 132, 137, 139, 144, 147, 165, 165, 174, 177, 179, 182, 190, 191, 192, 193, 195, 197, 202, 204, 209, 215, 220, 222, 230, 233, 379, 385, 390, 391, 393, 394, 408, 408, 408, 409, 409, 414, 424, 427, 430, 430], "ζ = 1/2": [19, 19, 20, 20, 34, 34, 43, 43, 48, 48, 55, 55, 60, 60, 62, 62, 65, 65, 71, 71, 76, 76, 80, 80, 82, 82, 86, 86, 100, 100, 101, 101, 108, 108, 110, 110, 120, 120, 122, 122, 124, 124, 132, 132, 137, 137, 144, 144, 165, 165, 176, 176, 180, 180, 191, 191, 194, 194, 195, 195, 203, 203, 212, 212, 220, 220, 232, 232, 382, 382, 391, 391, 393, 393, 408, 408, 409, 409, 411, 411, 425, 425, 430, 430]}}, "density_of_states": {"bin_width_cm-1": 25, "percent_of_modes": [1, 7, 14, 13, 13, 9, 2, 13, 7, 2, 0, 0, 0, 0, 0, 8, 6, 5]}, "mean_frequency_cm-1": 174, "mean_frequency_by_element_cm-1": {"Ba": 76, "Ge": 220, "S": 211}, "debye_temperature_of_the_mean_frequency_K": 334, "widest_gap_cm-1": 132, "branch_groups": [{"branches": 48, "range_cm-1": [0, 156], "kinetic_energy_percent": {"Ba": 49, "S": 40, "Ge": 12}}, {"branches": 20, "range_cm-1": [165, 245], "kinetic_energy_percent": {"S": 84, "Ge": 13}}, {"branches": 16, "range_cm-1": [377, 445], "kinetic_energy_percent": {"S": 77, "Ge": 23}}], "zero_point_energy_meV_per_atom": 32.3, "vibrational_free_energy_meV_per_atom": {"50 K": 31, "100 K": 26, "200 K": 3, "298 K": -30, "600 K": -174, "1000 K": -424}, "vibrational_entropy_J_per_K_mol_atoms": {"50 K": 6.1, "100 K": 14.9, "200 K": 28.0, "298 K": 36.8, "600 K": 53.5, "1000 K": 66.1}, "isochoric_heat_capacity_J_per_K_mol_atoms": {"50 K": 9.4, "100 K": 16.0, "200 K": 21.2, "298 K": 23.0, "600 K": 24.4, "1000 K": 24.7}, "isochoric_specific_heat_at_298_K_J_per_g_K": 0.339, "mean_on_site_force_constant_N_per_m": {"Ba": 58, "Ge": 285, "S": 113}, "rms_displacement_along_one_axis_at_298_K_Å": {"Ba": 0.136, "Ge": 0.1, "S": 0.142}, "rms_displacement_along_one_axis_at_0_K_Å": {"Ba": 0.045, "Ge": 0.041, "S": 0.061}, "rms_displacement_by_axis_at_298_K_Å": {"Ba": {"a": 0.112, "b": 0.137, "c": 0.155}, "Ge": {"a": 0.097, "b": 0.096, "c": 0.106}, "S": {"a": 0.125, "b": 0.144, "c": 0.154}}}, "ground_state": {"method": "r²SCAN+rVV10", "program": "dft", "energy_above_hull_meV_per_atom": 15, "magnetic_order": "none"}, "notes_on_the_results": {"notes": ["The zone's boundary is listed only where a wave doubles the cell. The softest mode there has 58% of its kinetic energy on Ba, 29% on S and 14% on Ge, and moves the atoms mostly along b.", "The remaining notes are on the crystal's structure and ground state.", "The crystal lies 15 meV per atom above another structure of this formula, one built by analogy with a form of Sr₂GeS₄, in space group P2_1/m."]}, "run_times": {"this_property": ["r²SCAN+rVV10 single point, 110 runs: from 16 s (28 atoms, 32 k-points) to 70 s (56 atoms, 16 k-points) on 16 vCPUs (AMD EPYC), summing to 65 min.", "r²SCAN DFPT permittivity and Born charges with their ground state (28 atoms, 24 k-points, further k-points of its own for the field's response): 2.8 min on 16 vCPUs (AMD EPYC).", "phonopy, phonon spectrum and thermal properties from given force constants (28 atoms): 5 s on 4 vCPUs (AMD EPYC).", "phonopy, phonon density of states from given force constants (28 atoms): 3 s on 4 vCPUs (AMD EPYC).", "phonopy, phonon dispersion from given force constants (28 atoms): 2 s on 4 vCPUs (AMD EPYC).", "Together these used 18 vCPU-hours."]}}